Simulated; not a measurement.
{"formula": "Cu2MgSiS4", "space_group": "Pmn2_1", "property": "point defect", "of": {"defect": "Cu on Mg's site"}, "method": {"name": "r²SCAN supercell at one k-point, searched from several starting structures in PBEsol, corrected for its size, and set against HSE06's band edges", "program": "VASP 6.6.1, with our DFT code for the band edges and the permittivity, and pydefect 0.10.1 for the correction", "known_error": "This sort of defect wasn't checked systematically, but donors' levels deeper than 0.1 eV were 0.4 eV from measured ones on average, and anion vacancies' 0.6 eV; formation energies were 0.5 eV off for Schottky and Frenkel pairs, nearly all in halides, and a like calculation of neutral oxygen vacancies was 0.8 eV off."}, "notes": ["Charges from +1 to −3 were calculated, in a supercell of 64 atoms whose images lie 11.7 Å apart. There, at one mean-value k-point, away from Γ, VASP relaxed 15 defect structures with PBEsol, and then, with r²SCAN, the best at each charge that the defect held. A relaxation stops, often at its first step in the second functional, once it is predicted to gain under 4 meV more in the first or 8 meV in the second, and that gain is counted. One that runs out of steps may have up to 50 meV left. The size correction (after Kumagai and Oba) uses a static permittivity of 7.8 to 8.3 by axis.", "Where Cu has a partly filled d or f shell, its levels are less sure, since r²SCAN misplaces such a shell.", "The remaining notes are on the crystal's structure and ground state.", "r²SCAN puts Cu's and Ag's filled d levels too high, so such a compound's gap is typically 0.6 to 1.1 eV too narrow, and can close."], "caution": "Some of these results are doubtful; see the notes after them.", "structure": {"cell": {"a": 7.543, "b": 6.406, "c": 6.17}, "sites": [["Cu", "4b", 0.2479, 0.1766, 0], ["Mg", "2a", 0, 0.3439, 0.4897], ["Si", "2a", 0, 0.678, 0.9919], ["S", "2a", 0, 0.3587, 0.889], ["S", "2a", 0, 0.6953, 0.3389], ["S", "4b", 0.2284, 0.8379, 0.8691]], "relaxed_in": "r²SCAN", "starting_structure": "a measured one from the Crystallography Open Database"}, "values": {"host_band_gap_eV": 3.06, "stable_charges": [0, -1], "transition_levels": [{"charges": "0/-1", "above_valence_band_eV": 0.19, "below_conduction_band_eV": 2.87, "kind": "probably a shallow acceptor"}], "formation_energy_with_fermi_level_at_valence_band_top_eV": {"0": 0.95, "-1": 1.14}, "formation_energy_with_fermi_level_in_mid_gap_eV": -0.39, "growth_for_these_energies": {"favours_the_defect": "most", "chemical_potentials_from_elements_at_0_K_eV": {"Cu": 0.0, "Mg": -2.5}, "in_equilibrium_with": ["solid Cu₃SiS₄ from Alexandria"]}, "unpaired_electrons": {"0": 1, "-1": 0}}, "ground_state": {"method": "r²SCAN", "program": "our DFT code", "energy_above_hull_meV_per_atom": 2, "magnetic_order": "none"}, "notes_on_the_results": {"notes": ["Aligned by the mean electrostatic potential, HSE06's valence-band top lies 0.77 eV below r²SCAN's, and its conduction-band bottom 0.07 eV above r²SCAN's, whose gap is 2.22 eV with the supercell's settings. Unless it is said below, a deep level stays put while those edges move, so its depth changes by that edge's shift.", "At a charge of 0 the hole has a wide orbital made of the band's own states, so that hole's energy is counted from the valence-band top, and moves with it from r²SCAN to HSE06.", "At a charge of −1, it has 4 S at 2.31 to 2.37 Å, where Mg had 4 S at 2.44 to 2.47 Å. At a charge of 0, with one unpaired electron and 39% of the atoms' spin on seven Cu, it has 4 S at 2.31 to 2.37 Å, where Mg had 4 S at 2.44 to 2.47 Å.", "These energies put the crystal 2 meV per atom above its competing phases of other formulas, which is within the functional's error, so it is taken as level with them, which narrows the chemical potentials' range or fixes them.", "The following capture's numbers are only for information, and aren't settled, since a carrier has a wide orbital, which so small a cell confines. At a charge of 0 the defect can capture an electron from the conduction-band bottom, which frees 2.87 eV. The atoms then move, by 0.5 amu^½ Å in mass-weighted distance, and give 0.07 eV to phonons, so the emission peaks at 2.80 eV. Of that relaxation, 0.06 eV is the correction for the cell's size, mostly for the ions' polarisation beyond it. The motion and its forces are only those within the cell. They relax too little within the cell for the phonons' energy to be told from noise, but by a classical estimate the band is 0.14 eV wide at half its height at 300 K. As it came, that energy is 41 meV, for a Huang–Rhys factor of 1.8, which is only for information. The two states' parabolas cross 27.2 eV up, which is the classical barrier to capture without light. Any error in HSE06's gap passes into these energies.", "With the Fermi level at the valence-band top, the formation energy is 1.15 eV at a charge of +1 and 8.35 eV at −3. By these runs those charges are never stable, and in a larger cell the defect may not keep them.", "With the Fermi level less than 1.93 eV below the conduction-band bottom its energy is below zero, so it would form until it had pushed the Fermi level back.", "The level (0/−1) is probably shallow, since nearly all of its depth is the correction for the cell's size. Only the nearest neighbours are listed, so longer bonds may be left out. HSE06 often makes so wide a gap too narrow, by a few tenths of an eV or, in the widest, by over 2 eV, so levels may lie further from one edge or both than is given, and one just inside the true gap may be missed. The edges' error also passes into the formation energies of charged states, and of those with a shallow or localised carrier."]}, "run_times": {"this_property": ["Our DFT code, r²SCAN single point (16 atoms, 36 k-points): 9 s on 4 vCPUs (AMD EPYC).", "Our DFT code, HSE06 single point with band energies (16 atoms, 36 k-points, bands at 3 k-points): 84 s on 16 vCPUs (AMD EPYC).", "Our DFT code, r²SCAN single point with band energies (16 atoms, 64 k-points, bands at 4 k-points): 11 s on 4 vCPUs (AMD EPYC).", "Our DFT code, r²SCAN DFPT Γ-point phonons, permittivity and Born charges with their ground state (16 atoms, 54 k-points, further k-points of its own for the field's response): 63 s on 16 vCPUs (AMD EPYC).", "pydefect, finite-size charge corrections, 18 runs: 2 to 4 s each on 4 vCPUs (AMD EPYC), summing to 42 s.", "Its runs, timed or not, include those on the perfect crystal, and any on an element, but not those behind its hull of competing phases."]}}